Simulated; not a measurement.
{"material": "HfO2 with Al on 6.25% of the cation sites and Nb on 6.25% of the cation sites, as a (001) film at +2% biaxial strain", "wanted": "its permittivity, stiffness and piezoelectric constants", "series": ["Fluorite oxides with 2 Al on cation sites and 2 Nb on cation sites, in a cell of 32 formula units, as a (001) film at +2% strain: the host changes", "HfO2 with 2 X on cation sites and 2 Nb on cation sites, in a cell of 32 formula units, as a (001) film at +2% strain: the element X changes", "HfO2 with 2 Al on cation sites and 2 Nb on cation sites, in a cell of 32 formula units, as a (001) film: the strain changes"], "method": "Plane-wave PAW DFT in our DFT code, at 0 K, in a neutral periodic cell of 32 formula units, Hf28Al2Nb2O64, with a smooth cutoff centred at 570 eV (510 in HSE06). Structures were searched with the learned potential PET-MAD, and relaxed on the forces of r²SCAN+rVV10. The cations are in one fixed quasi-random arrangement. The search for the tetragonal phase leans against forms in which Hf and Zr lose their eighth bond, so such a form can lie lower. The film is a bulk cell with no surfaces, whose plane is held at this strain from the same composition's stress-free polar phase (positive is tensile). It can stretch and shear out of that plane. The other phases are clamped to that plane, each in the lowest of the orientations that fit it best. One that wasn't found may last in an orientation that fits less well. Values in r²SCAN, PBEsol and LDA are each relaxed again in that functional, on its own lattice. Gaps are between the last filled and the first empty level on four k-points that include Γ, after a search for lower electronic states, and HSE06's are on the r²SCAN+rVV10 structures. Optical permittivities and Born charges are by perturbation theory, on k-points that our DFT code refines. The ions' harmonic response, the stiffness and the Berry phases are by finite differences on the k-point (¼, ¼, ¼).", "definitions": "Permittivities are relative and at fixed strain, stiffnesses are at fixed field, and piezoelectric constants are the proper ones. All are those of one domain, with no part from moving walls, hopping defects or a change of phase. Axes 1, 2 and 3 are x, y and z, which lie along or near each cell's a, b and c. In the polar phase a is the long axis, and c points along the polarisation as counted from the fluorite structure. The tetragonal phase has a cell like the fluorite's, and its fourfold axis is that of its largest shift, which is usually a. d33f is along the normal of the film, with the plane across it clamped. A mean is a third of the trace. Stiffnesses are the slopes of the stress in the strained state, and C13 is that of σ3. The effective polar frequency is that at which one vibration with all the Born charges' strength would give the ions' part of the permittivity. The shifts are means along axis 3, for a field or a strain along it, and linearity is tested only there. Coordinations are Hoppe's effective ones.", "known_errors": ["Mean errors of r²SCAN+rVV10 against measurements at room temperature, with marks that were set beforehand: monoclinic and polar fluorites' static permittivity, 17% on 4 values (mark 25%); bulk yttria-stabilised zirconia's static permittivity, 21% on 4 values (mark 20%) and 44% on 1 change with doping, which misses; doped tetragonal and cubic films' static permittivity, 41% on 6 values (mark 25%), which misses; yttria-stabilised zirconia's optical permittivity, 9% on 1 value (mark 10%).", "For HfO2 and its alloys alone, the sizes were off by these amounts: static permittivity −31 to +145% (8 values).", "For ZrO2 and its alloys alone, the sizes were off by these amounts: static permittivity −11 to +27% (6 values); optical permittivity +9% (1 value).", "Laboratories differ by up to about half on these permittivities. Stiffnesses, piezoelectric constants, strained films and uncompensated vacancies weren't checked against measurements.", "Against denser k-meshes, in one or two doped cells, the semilocal permittivities, stiffnesses and e33 moved by 0.2% at most, and the shears' e by under 2%, but the one k-point splits tetragonal HfO2's two equal principal values by up to 6%.", "In 16 polar cells VASP, along our DFT code's patterns of shifts, differed on average by 2.9% in the ions' part of ε33, 3.7% in e33 and 0.6% in C33.", "In 3 doped hafnias, the standard deviation between two or three quasi-random arrangements was 0 to 2% in the monoclinic phase's mean static permittivity, 1 to 5% in the polar one's, 18 to 39% in the tetragonal one's and 7 to 43% in e33.", "In 5 doped zirconias, the standard deviation between two or three quasi-random arrangements was 0 to 1% in the monoclinic phase's mean static permittivity, 1 to 10% in the polar one's, 2 to 7% in the tetragonal one's and 3 to 32% in e33."], "doubts": ["Some of these results are doubtful; see the notes after them."], "phases": {"polar orthorhombic (Pca2₁)": {"not_found": "It distorted past our own limits for counting it as that phase, or changed its variant. It ended 0.32 Å rms from the pure polar phase, with 8 atoms over 0.7 Å from its sites, and 38% of the way to the monoclinic phase."}, "tetragonal (P4₂/nmc)": {"orientation": "It has its fourfold axis in the film's plane.", "mean_static_permittivity": {"r²SCAN+rVV10": 23.8, "r²SCAN": 22.5, "PBEsol": 23.5, "LDA": 25.7}, "static_permittivity_normal_to_the_film": {"r²SCAN+rVV10": 27.1, "r²SCAN": 25.5, "PBEsol": 26.7, "LDA": 29.0}, "static_permittivity's_principal_values": {"r²SCAN+rVV10": [16.6, 25.0, 29.8], "r²SCAN": [16.6, 22.9, 27.9], "PBEsol": [17.4, 24.0, 29.2], "LDA": [17.3, 27.0, 32.9]}, "mean_optical_permittivity": {"r²SCAN+rVV10": 4.64, "r²SCAN": 4.59, "PBEsol": 5.0, "LDA": 5.06}, "gap_eV": {"r²SCAN+rVV10": 3.8, "r²SCAN": 3.82, "PBEsol": 3.38, "LDA": 3.36, "HSE06": 4.9}, "lattice_constants_A": {"r²SCAN+rVV10": [5.339, 5.079, 5.007], "r²SCAN": [5.362, 5.091, 5.028], "PBEsol": [5.335, 5.08, 5.017], "LDA": [5.282, 5.04, 4.963]}, "share_of_Hf_and_Zr_with_eight_bonds_of_those_that_vacancies_allow": {"r²SCAN+rVV10": 0.21, "r²SCAN": 0.11, "PBEsol": 0.18, "LDA": 0.21}, "what_explains_them_in_r²SCAN+rVV10": {"angles_deg": [89.3, 89.4, 90.0], "volume_per_cation_site_A3": 33.94, "density_g_per_cm3": 9.573, "by_element": {"Al": {"coordination": 4.0, "bond_A": 1.803, "bader_charge_e": 2.59, "mean_born_charge_e": 3.24, "shift_against_O_pm_per_MV_per_cm": 0.77}, "Hf": {"coordination": 6.1, "bond_A": 2.112, "bader_charge_e": 2.73, "mean_born_charge_e": 5.13, "shift_against_O_pm_per_MV_per_cm": 0.99}, "Nb": {"coordination": 5.5, "bond_A": 1.993, "bader_charge_e": 2.86, "mean_born_charge_e": 5.89, "shift_against_O_pm_per_MV_per_cm": 0.98}, "O": {"coordination": 2.9, "bond_A": 2.081, "bader_charge_e": -1.36, "mean_born_charge_e": -2.53}}, "mean_stress_in_the_plane_GPa": 3.9, "anions'_mean_tetragonal_shift_along_a_b_c_A": [0.39, 0.0, 0.03], "effective_polar_frequency_per_cm": 282, "ions'_part_of_the_permittivity_33": {"linear": 22.4, "between fields of ±1 MV/cm": 22.6}}}, "monoclinic (P2₁/c)": {"orientation": "It has its long axis (when stress-free) in the film's plane and its twofold axis in the film's plane.", "mean_static_permittivity": {"r²SCAN+rVV10": 18.4, "r²SCAN": 18.9, "PBEsol": 19.3, "LDA": 18.3}, "static_permittivity_normal_to_the_film": {"r²SCAN+rVV10": 20.9, "r²SCAN": 21.3, "PBEsol": 21.9, "LDA": 20.8}, "static_permittivity's_principal_values": {"r²SCAN+rVV10": [15.4, 18.9, 21.0], "r²SCAN": [15.8, 19.4, 21.4], "PBEsol": [16.2, 19.7, 22.0], "LDA": [15.3, 18.7, 20.9]}, "mean_optical_permittivity": {"r²SCAN+rVV10": 4.62, "r²SCAN": 4.59, "PBEsol": 5.0, "LDA": 5.03}, "gap_eV": {"r²SCAN+rVV10": 3.46, "r²SCAN": 3.51, "PBEsol": 3.05, "LDA": 3.03, "HSE06": 4.56}, "lattice_constants_A": {"r²SCAN+rVV10": [5.339, 5.079, 5.076], "r²SCAN": [5.362, 5.091, 5.086], "PBEsol": [5.335, 5.08, 5.076], "LDA": [5.282, 5.04, 5.034]}, "what_explains_them_in_r²SCAN+rVV10": {"angles_deg": [89.6, 99.1, 90.0], "volume_per_cation_site_A3": 33.98, "density_g_per_cm3": 9.563, "by_element": {"Al": {"coordination": 5.3, "bond_A": 1.942, "bader_charge_e": 2.6, "mean_born_charge_e": 3.48, "shift_against_O_pm_per_MV_per_cm": 0.64}, "Hf": {"coordination": 6.6, "bond_A": 2.117, "bader_charge_e": 2.72, "mean_born_charge_e": 5.14, "shift_against_O_pm_per_MV_per_cm": 0.62}, "Nb": {"coordination": 6.4, "bond_A": 2.036, "bader_charge_e": 2.89, "mean_born_charge_e": 6.19, "shift_against_O_pm_per_MV_per_cm": 0.63}, "O": {"coordination": 3.3, "bond_A": 2.103, "bader_charge_e": -1.36, "mean_born_charge_e": -2.55}}, "mean_stress_in_the_plane_GPa": 0.7, "effective_polar_frequency_per_cm": 339, "ions'_part_of_the_permittivity_33": {"linear": 16.1, "between fields of ±1 MV/cm": 16.2}}}}, "changes": {"from": "HfO2 with Al on 6.25% of the cation sites and Nb on 6.25% of the cation sites, as a (001) film at 0% biaxial strain", "the tetragonal phase's static permittivity normal to the film, with its fourfold axis in the film's plane": {"r²SCAN+rVV10": -7.1, "r²SCAN": -2.8, "PBEsol": -3.1, "LDA": -11.7, "methods_agree_on_the_sign": "yes", "note": "In at least one method the other case's tetragonal cell is far from its pure phase."}}, "r²SCAN+rVV10_structure_of_the_tetragonal_phase": {"cell_A": [[10.679, 0.0, 0.0], [0.0, 10.157, 0.0], [0.107, 0.128, 10.014]], "fractional_positions": {"Al": "0.0002 0.0356 0.0050; 0.5041 0.4585 0.4949", "Hf": "0.0034 0.0158 0.5032; 0.9981 0.2647 0.2362; 0.0058 0.2691 0.7688; 0.9874 0.5397 0.0115; 0.9959 0.5131 0.5084; 0.9921 0.7881 0.2416; 0.9962 0.7867 0.7709; 0.2438 0.0088 0.2216; 0.2704 0.9802 0.7245; 0.2623 0.2402 0.9778; 0.2438 0.2477 0.4768; 0.2610 0.4755 0.7196; 0.2592 0.7446 0.9682; 0.2226 0.7474 0.4703; 0.4963 0.9861 0.9918; 0.4878 0.9512 0.4860; 0.5052 0.2231 0.2660; 0.5046 0.2252 0.7296; 0.5006 0.4837 0.9955; 0.4939 0.7083 0.2566; 0.7406 0.9928 0.2811; 0.7665 0.0258 0.7816; 0.7350 0.2519 0.0230; 0.7634 0.2550 0.5184; 0.7469 0.4940 0.2744; 0.7737 0.5159 0.7701; 0.7273 0.7576 0.0293; 0.7594 0.7553 0.5305", "Nb": "0.2348 0.5094 0.2193; 0.4970 0.7081 0.7294", "O": "0.1642 0.1719 0.1410; 0.0867 0.1503 0.3793; 0.1703 0.1018 0.6090; 0.0952 0.1397 0.8967; 0.0824 0.4158 0.1293; 0.1676 0.3956 0.3577; 0.1000 0.3627 0.6104; 0.1677 0.3728 0.8623; 0.1486 0.6565 0.1249; 0.0700 0.6482 0.3727; 0.1673 0.6002 0.5990; 0.0932 0.6461 0.8811; 0.0763 0.9251 0.1187; 0.1409 0.8933 0.3574; 0.0923 0.8596 0.6071; 0.1650 0.8742 0.8523; 0.4054 0.1289 0.1159; 0.3426 0.1083 0.3693; 0.4266 0.0749 0.6270; 0.3505 0.1022 0.8643; 0.3279 0.3940 0.1097; 0.4139 0.3509 0.3904; 0.3432 0.3198 0.6340; 0.4185 0.3547 0.8715; 0.3936 0.6289 0.1034; 0.3217 0.6142 0.3483; 0.4277 0.5698 0.6142; 0.3451 0.6125 0.8435; 0.3251 0.8954 0.0831; 0.3861 0.8500 0.3520; 0.3450 0.8297 0.6080; 0.4196 0.8510 0.8522; 0.6545 0.1100 0.1427; 0.5890 0.0853 0.3845; 0.6698 0.1261 0.6404; 0.5980 0.1387 0.8889; 0.5763 0.3527 0.1227; 0.6696 0.3283 0.3570; 0.5959 0.3588 0.6056; 0.6682 0.4046 0.8942; 0.6427 0.6075 0.1365; 0.5748 0.5700 0.3772; 0.6614 0.6247 0.6489; 0.5827 0.6443 0.8849; 0.5697 0.8519 0.1290; 0.6432 0.8389 0.3830; 0.5852 0.8471 0.6294; 0.6670 0.9018 0.9022; 0.9067 0.1378 0.1150; 0.8444 0.1165 0.3896; 0.9203 0.1390 0.6346; 0.8422 0.1843 0.8690; 0.8386 0.3843 0.1274; 0.9112 0.3772 0.3798; 0.8511 0.3918 0.6320; 0.9268 0.4231 0.8673; 0.8898 0.6391 0.1513; 0.8237 0.6063 0.4152; 0.9149 0.6415 0.6452; 0.8431 0.6636 0.8930; 0.8276 0.8750 0.1478; 0.8938 0.8722 0.3958; 0.8430 0.8868 0.6532; 0.9222 0.9331 0.8878"}}, "notes_on_the_results": {"doubts": ["In every method the tetragonal cell has distorted with the cell's own period, and only 11 to 21% of the Hf and Zr that could have eight bonds keep them. That can halve its permittivity."]}, "run_times": ["one phase's search with PET-MAD, and its r²SCAN+rVV10 relaxations in our DFT code, 6 runs (96 atoms): 183 to 680 s each on 8 vCPUs (AMD EPYC).", "one phase's r²SCAN+rVV10 relaxations in our DFT code as a clamped film, with starts and steps from PET-MAD, 3 runs (96 atoms): 219 to 704 s each on 8 vCPUs (Intel Xeon).", "r²SCAN+rVV10 relaxations and responses to fields and strains, for 2 phases, in our DFT code (96 atoms): 1,806 s on 16 vCPUs (AMD EPYC).", "the phases relaxed again in r²SCAN, in our DFT code, with steps from PET-MAD (96 atoms): 185 s on 8 vCPUs (AMD EPYC).", "r²SCAN relaxations and responses to fields and strains, for 2 phases, in our DFT code (96 atoms): 883 s on 16 vCPUs (AMD EPYC).", "the phases relaxed again in PBEsol, in our DFT code, with steps from PET-MAD (96 atoms): 166 s on 8 vCPUs (AMD EPYC).", "PBEsol relaxations and responses to fields and strains, for 2 phases, in our DFT code (96 atoms): 733 s on 16 vCPUs (AMD EPYC).", "the phases relaxed again in LDA, in our DFT code, with steps from PET-MAD (96 atoms): 166 s on 8 vCPUs (Intel Xeon).", "LDA relaxations and responses to fields and strains, for 2 phases, in our DFT code (96 atoms): 654 s on 16 vCPUs (AMD EPYC).", "HSE06 single points in our DFT code, with a search for lower electronic states (96 atoms): 587 s on 16 vCPUs (AMD EPYC)."]}